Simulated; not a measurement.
{"formula": "CsSmP4O12", "space_group": "P2_1/c", "property": "refractive index and optical absorption", "method": {"name": "r²SCAN by independent particles, moved to HSE06's gap, without excitons, local fields, phonons or spin–orbit coupling", "program": "our DFT code", "known_error": "We have no test with 4f electrons held in the core, and in our tests on 54 other crystals with direct gaps over 1.2 eV, it missed the refractive index measured below the gap by 3% on average."}, "notes": ["The 4f electrons of Sm are held in the core, so every transition from or to them is missing, and the real crystal can absorb light below these onsets.", "The onsets share the error of HSE06's gap. In our tests on 19 crystals other than halides to which it gave over 6 eV, HSE06 missed the measured gap, mostly an edge of absorption, by 0.65 eV on average, and was usually too narrow.", "The remaining notes are on the crystal's structure and ground state.", "Sm is calculated as trivalent, with its 4f electrons held in the core, so their moment and levels are left out. Its PAW file is pslibrary's, regenerated with an added f projector that was set by agreement with VASP.", "Sm's empty 4f level may really lie below the conduction band, and narrow the gap.", "The gap in r²SCAN is usually too narrow, unless a real 4f level lies inside it."], "structure": {"cell": {"a": 10.403, "b": 8.998, "c": 12.971, "beta": 123.85}, "sites": [["Cs", "4e", 0.2232, 0.0639, 0.0407], ["Sm", "4e", 0.3168, 0.7266, 0.8187], ["P", "4e", 0.0313, 0.0283, 0.2858], ["P", "4e", 0.1993, 0.6058, 0.0263], ["P", "4e", 0.3265, 0.1743, 0.3665], ["P", "4e", 0.3867, 0.0933, 0.7419], ["O", "4e", 0.0431, 0.5423, 0.905], ["O", "4e", 0.0768, 0.5824, 0.7258], ["O", "4e", 0.1244, 0.5966, 0.2939], ["O", "4e", 0.1598, 0.1579, 0.3469], ["O", "4e", 0.1616, 0.7081, 0.0961], ["O", "4e", 0.2669, 0.0491, 0.5997], ["O", "4e", 0.2788, 0.2068, 0.7575], ["O", "4e", 0.2991, 0.6627, 0.9863], ["O", "4e", 0.3712, 0.0337, 0.3342], ["O", "4e", 0.4232, 0.5381, 0.3234], ["O", "4e", 0.4296, 0.2453, 0.4898], ["O", "4e", 0.4832, 0.6784, 0.7462]], "relaxed_in": "r²SCAN", "starting_structure": "a calculated one from the Materials Project"}, "values": {"refractive_index_at_long_wavelengths": 1.63, "electronic_permittivity": 2.64, "refractive_index_at_589_nm": 1.64, "birefringence_at_long_wavelengths": 0.008, "birefringence_at_589_nm": 0.009, "abbe_number": 78, "onset_of_direct_absorption_at_1_per_μm_eV": 8.0, "onset_above_band_gap_eV": 0.41, "onset_of_direct_absorption_at_10_per_μm_eV": 8.33, "direct_absorption_at_589_nm_per_μm": 0, "efficiency_of_an_ideal_solar_cell_0.5_μm_thick_by_direct_absorption_percent": 0.0}, "ground_state": {"method": "r²SCAN", "program": "our DFT code", "energy_above_hull_meV_per_atom": 0, "magnetic_order_without_4f_moments": "none"}, "notes_on_the_results": {"notes": ["Every transition is moved up by 1.14 eV, which makes the least direct gap 7.60 eV, as in HSE06. That is also its band gap, to within 0.02 eV.", "The transition across r²SCAN's least direct gap, at Γ, is forbidden or nearly so: its Kane energy 2|p|²/m is under 0.01 eV. The first transition at that point whose mean Kane energy is 1 eV or more lies 0.75 eV higher.", "Direct absorption that is under 1 per μm, but can still matter in a thick piece, begins at the least direct gap of 7.60 eV.", "The polarisations' onsets lie close together: their spread, from where one reaches 1 per μm to where all do, is 0.02 eV.", "Up to 15 eV, the mean ε₂, smoothed by 0.1 eV, has a peak of 3.1 at 10.6 eV."]}, "run_times": {"this_property": ["Our DFT code, HSE06 single point with band energies (72 atoms, 6 k-points, bands at 7 k-points): 9.8 min on 32 vCPUs (AMD EPYC).", "Our DFT code, r²SCAN single point with independent-particle optics (72 atoms, 24 k-points, 12-point k-mesh for the optics, 473 bands, k·p interpolation between the k-points): 1.7 min on 16 vCPUs (AMD EPYC).", "Our DFT code, r²SCAN single point with independent-particle optics (72 atoms, 24 k-points, 1 k-point for the optics, 167 empty bands): 67 s on 16 vCPUs (AMD EPYC).", "Together these used 6.0 vCPU-hours."]}}